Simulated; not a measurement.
{"material": "amorphous La₀.₆Al₀.₄O₁.₅ on GaAs", "family": "amorphous insulators on silicon, germanium and other cubic channels", "design": {"channel": "GaAs", "host": "La", "guest": "Al", "share": 0.4, "nitrogen": 0}, "what": "one cell of amorphous La₀.₆Al₀.₄O₁.₅", "formula": "Al16La24O60", "method": "Quenched from the melt with the learned potential PET-MAD, which also gave the vibrations, and relaxed with its cell in r²SCAN (our DFT code). The gap with vibrations is from one snapshot, so its difference from the gap at rest is noisy. A gap is at Γ. It passes over one filled level for every 20 anions, and up to as many empty ones that are spread over fewer than ten atoms. The optical permittivity is from r²SCAN in VASP.", "check_against_measurements": {"summary": "This method failed its check, against internal photoemission from one group on 12 channels and photoemission from seven groups on silicon. Between channels, a change in the insulator's conduction edge over the channel's valence edge was 0.68 eV off (root mean square), where 0.5 was allowed and predicting no change gives 0.70. A change of insulator was 0.69 eV off for electrons, against 0.64, and 0.87 for holes, against 0.92. Without silica, both were about twice as far off as predicting no change. Against internal photoemission, the conduction edges of insulators other than silica lay 0.5 eV too low on silicon, on average, and 0.5 eV too high on germanium. Barriers for holes were 0.7 eV too high on average, and Al₂O₃'s and HfO₂'s on silicon 0.9 to 2.3 eV too high. Nine of the alloy channels weren't compared, SiGe among them. The channel's gap, which the barrier for electrons subtracts, is unchecked, as are the density, the permittivity and the bonds.", "properties": {}}, "caveats": ["By our own rule, a cell is partly crystallised if its cations' strongest Bragg peak is over half a perfect crystal's. Glassy ones have 0.15 to 0.4 of it, and some lie between.", "The hybrid's gaps of these glasses can miss those of real films by about 2 eV either way. Silica's is 9.9 eV against a measured 8.9 (Afanas'ev and Stesmans, 2000)."], "quench_ps": 14.7, "partly_crystallised": false, "density_g_cm3": 5.241, "optical_permittivity_zz": 3.687, "gap_ev": {"r2scan": 3.877, "hse06": 4.93, "dielectric_dependent_pbe0": 5.864, "dielectric_dependent_pbe0_with_vibrations": 5.697}, "cations": {"Al": {"anions_around": 4.125, "median_bond_angstrom": 1.766}, "La": {"anions_around": 6.75, "median_bond_angstrom": 2.491}}, "largest_force_left_ev_angstrom": 0.048, "structure_from_learned_potential": {"lattice_angstrom": [[11.471, 0.0, 0.0], [0.0, 11.471, 0.0], [0.0, 0.0, 11.471]], "sites_fractional": [["Al", 0.9549, 0.074, 0.2807], ["O", 0.5909, 0.37, 0.9299], ["O", 0.3581, 0.9396, 0.683], ["La", 0.6602, 0.0528, 0.8156], ["Al", 0.1047, 0.5666, 0.4421], ["La", 0.9571, 0.3376, 0.2356], ["La", 0.4511, 0.4847, 0.4667], ["La", 0.917, 0.6691, 0.6814], ["O", 0.2651, 0.3792, 0.1376], ["O", 0.598, 0.739, 0.1608], ["O", 0.1023, 0.8247, 0.062], ["La", 0.7592, 0.7748, 0.9305], ["O", 0.0635, 0.303, 0.031], ["La", 0.271, 0.7432, 0.6576], ["O", 0.3886, 0.1042, 0.4895], ["La", 0.391, 0.7766, 0.3574], ["La", 0.2301, 0.0095, 0.1483], ["O", 0.817, 0.8868, 0.7581], ["Al", 0.726, 0.3137, 0.9909], ["La", 0.9482, 0.508, 0.9522], ["O", 0.1658, 0.5815, 0.5817], ["O", 0.1823, 0.0864, 0.6072], ["La", 0.9578, 0.1654, 0.9379], ["O", 0.0575, 0.1798, 0.3182], ["La", 0.7182, 0.8348, 0.2925], ["Al", 0.8913, 0.626, 0.19], ["O", 0.572, 0.4314, 0.6501], ["O", 0.9654, 0.7186, 0.8796], ["La", 0.7835, 0.1095, 0.5213], ["Al", 0.7522, 0.0378, 0.0922], ["Al", 0.0833, 0.8126, 0.912], ["O", 0.3371, 0.5692, 0.7743], ["La", 0.044, 0.8383, 0.4229], ["O", 0.6168, 0.2301, 0.4598], ["Al", 0.2747, 0.6146, 0.9069], ["Al", 0.2043, 0.3581, 0.0003], ["O", 0.8099, 0.6287, 0.0609], ["Al", 0.9603, 0.9387, 0.7282], ["O", 0.3847, 0.3419, 0.3453], ["O", 0.564, 0.7595, 0.8308], ["Al", 0.811, 0.5917, 0.441], ["O", 0.7523, 0.5848, 0.7937], ["O", 0.5594, 0.8863, 0.4081], ["O", 0.8934, 0.1241, 0.1479], ["O", 0.1259, 0.4417, 0.3586], ["La", 0.7904, 0.3962, 0.6977], ["La", 0.5422, 0.5515, 0.8062], ["O", 0.8546, 0.9129, 0.0748], ["O", 0.3177, 0.153, 0.246], ["O", 0.0651, 0.2971, 0.5827], ["O", 0.2069, 0.743, 0.8563], ["O", 0.9828, 0.4925, 0.7487], ["La", 0.1779, 0.4203, 0.71], ["O", 0.932, 0.7622, 0.2445], ["O", 0.0281, 0.8382, 0.6323], ["La", 0.5982, 0.8174, 0.609], ["Al", 0.2985, 0.0015, 0.5555], ["O", 0.053, 0.954, 0.8529], ["O", 0.881, 0.9864, 0.3868], ["O", 0.1095, 0.2085, 0.8037], ["O", 0.317, 0.2945, 0.918], ["O", 0.3719, 0.6399, 0.02], ["O", 0.0524, 0.9574, 0.2417], ["O", 0.4084, 0.5907, 0.2892], ["O", 0.6285, 0.0121, 0.6171], ["O", 0.4819, 0.2591, 0.1061], ["La", 0.4703, 0.8338, 0.0233], ["O", 0.0083, 0.5354, 0.158], ["Al", 0.7069, 0.3472, 0.4065], ["Al", 0.9813, 0.8634, 0.1427], ["O", 0.7385, 0.1577, 0.9867], ["Al", 0.3701, 0.2916, 0.2037], ["O", 0.8253, 0.2591, 0.3682], ["Al", 0.0667, 0.1691, 0.6606], ["O", 0.6478, 0.9477, 0.992], ["O", 0.7716, 0.389, 0.1141], ["O", 0.3891, 0.9148, 0.2091], ["La", 0.5032, 0.2325, 0.6278], ["O", 0.4852, 0.161, 0.8411], ["O", 0.9615, 0.6219, 0.4656], ["La", 0.6153, 0.5327, 0.1692], ["O", 0.7498, 0.7156, 0.5084], ["O", 0.3315, 0.3465, 0.5895], ["O", 0.674, 0.0216, 0.2234], ["O", 0.1742, 0.5014, 0.945], ["La", 0.2153, 0.2537, 0.4321], ["O", 0.608, 0.44, 0.339], ["O", 0.9403, 0.083, 0.6751], ["Al", 0.469, 0.2702, 0.9534], ["O", 0.4403, 0.6939, 0.549], ["O", 0.7828, 0.5936, 0.2917], ["La", 0.2826, 0.0799, 0.8207], ["O", 0.1702, 0.6824, 0.3572], ["O", 0.7806, 0.4537, 0.4982], ["O", 0.7143, 0.2147, 0.696], ["La", 0.5061, 0.0828, 0.3219], ["O", 0.32, 0.9747, 0.9755], ["O", 0.846, 0.3346, 0.8923], ["La", 0.2237, 0.5689, 0.1929], ["O", 0.246, 0.8841, 0.4728]]}, "structure_after_r2scan": {"lattice_angstrom": [[11.074, 0.157, -0.039], [0.157, 11.598, -0.17], [-0.039, -0.17, 11.661]], "sites_fractional": [["Al", 0.9389, 0.0903, 0.2829], ["O", 0.5907, 0.3814, 0.9295], ["O", 0.3435, 0.9485, 0.6853], ["La", 0.6707, 0.0566, 0.8096], ["Al", 0.1066, 0.5655, 0.4496], ["La", 0.9743, 0.3434, 0.2276], ["La", 0.4754, 0.4881, 0.4576], ["La", 0.9232, 0.6619, 0.6827], ["O", 0.2621, 0.3914, 0.1466], ["O", 0.597, 0.7481, 0.1337], ["O", 0.1089, 0.8164, 0.073], ["La", 0.755, 0.7713, 0.9333], ["O", 0.0688, 0.3057, 0.03], ["La", 0.271, 0.7452, 0.6621], ["O", 0.3825, 0.1019, 0.493], ["La", 0.3928, 0.7806, 0.3599], ["La", 0.2166, 0.0318, 0.1614], ["O", 0.8102, 0.8645, 0.7546], ["Al", 0.73, 0.3165, 0.9824], ["La", 0.9378, 0.5074, 0.9504], ["O", 0.1615, 0.5834, 0.5921], ["O", 0.1583, 0.0951, 0.5857], ["La", 0.9634, 0.1647, 0.9363], ["O", 0.0729, 0.1766, 0.2959], ["La", 0.7189, 0.838, 0.2668], ["Al", 0.892, 0.6265, 0.1973], ["O", 0.5766, 0.4323, 0.6376], ["O", 0.9727, 0.7155, 0.8827], ["La", 0.7953, 0.113, 0.5287], ["Al", 0.7521, 0.038, 0.0837], ["Al", 0.0875, 0.8109, 0.9244], ["O", 0.3388, 0.5663, 0.7832], ["La", 0.0411, 0.8405, 0.4268], ["O", 0.6258, 0.227, 0.4525], ["Al", 0.279, 0.6196, 0.9136], ["Al", 0.2065, 0.3719, 0.0075], ["O", 0.8105, 0.6324, 0.0692], ["Al", 0.9566, 0.9232, 0.7429], ["O", 0.3789, 0.3552, 0.352], ["O", 0.5572, 0.7575, 0.8231], ["Al", 0.8088, 0.5796, 0.441], ["O", 0.7655, 0.5783, 0.8111], ["O", 0.5701, 0.8796, 0.4041], ["O", 0.9022, 0.108, 0.1322], ["O", 0.11, 0.4304, 0.3804], ["La", 0.8095, 0.3844, 0.6789], ["La", 0.5562, 0.5516, 0.7962], ["O", 0.8455, 0.8985, 0.0873], ["O", 0.332, 0.1664, 0.2491], ["O", 0.9548, 0.2554, 0.5843], ["O", 0.2224, 0.7536, 0.8658], ["O", 0.9923, 0.4832, 0.7472], ["La", 0.1926, 0.424, 0.7245], ["O", 0.9382, 0.7607, 0.2508], ["O", 0.036, 0.8332, 0.6418], ["La", 0.6046, 0.8174, 0.6126], ["Al", 0.2858, 0.0059, 0.5569], ["O", 0.0435, 0.9483, 0.8705], ["O", 0.8785, 0.9897, 0.3887], ["O", 0.1091, 0.2145, 0.7901], ["O", 0.3151, 0.3114, 0.9144], ["O", 0.3722, 0.6444, 0.0315], ["O", 0.049, 0.9581, 0.2522], ["O", 0.4302, 0.596, 0.2838], ["O", 0.631, 0.014, 0.6168], ["O", 0.4833, 0.2809, 0.1014], ["La", 0.4562, 0.8441, 0.0199], ["O", 0.0148, 0.5358, 0.1655], ["Al", 0.7189, 0.3252, 0.3792], ["Al", 0.9841, 0.8622, 0.1523], ["O", 0.7382, 0.162, 0.9848], ["Al", 0.3771, 0.3048, 0.2089], ["O", 0.8354, 0.2249, 0.334], ["Al", 0.0404, 0.1606, 0.6638], ["O", 0.6475, 0.9546, 0.9804], ["O", 0.7874, 0.3943, 0.1002], ["O", 0.3796, 0.9186, 0.2138], ["La", 0.5068, 0.234, 0.6247], ["O", 0.4865, 0.1708, 0.8392], ["O", 0.9587, 0.6275, 0.4656], ["La", 0.6112, 0.5339, 0.158], ["O", 0.7388, 0.6705, 0.5461], ["O", 0.3214, 0.34, 0.5942], ["O", 0.669, 0.026, 0.2116], ["O", 0.1736, 0.5132, 0.9546], ["La", 0.2171, 0.2537, 0.431], ["O", 0.6166, 0.4177, 0.3104], ["O", 0.9253, 0.0666, 0.708], ["Al", 0.4703, 0.2824, 0.9513], ["O", 0.4414, 0.6948, 0.5481], ["O", 0.7736, 0.6066, 0.2962], ["La", 0.2862, 0.0904, 0.8241], ["O", 0.1794, 0.6726, 0.3669], ["O", 0.7941, 0.4322, 0.4666], ["O", 0.708, 0.2199, 0.697], ["La", 0.5088, 0.0762, 0.3285], ["O", 0.307, 0.001, 0.9844], ["O", 0.8483, 0.3294, 0.8808], ["La", 0.229, 0.5875, 0.1872], ["O", 0.2436, 0.8838, 0.4758]]}, "run_times": ["r²SCAN and HSE06 on the channel's crystal in our DFT code (8 atoms): 46 s on 16 vCPUs (Intel Xeon).", "melt, quench and vibrations of the glass with PET-MAD, 6 runs (100 atoms): 806 to 864 s each on 4 vCPUs (Intel Xeon).", "r²SCAN relaxation of the glass in our DFT code, 6 runs (100 atoms): 93 to 363 s each on 16 vCPUs (AMD EPYC, Intel Xeon).", "levels of the glass in our DFT code, once with HSE06 and twice with dielectric-dependent PBE0, 6 runs (100 atoms): 216 to 385 s each on 16 vCPUs (AMD EPYC).", "melt and quench of the insulator on the channel with PET-MAD, 10 runs (225 atoms): 512 to 1,559 s each on 16 vCPUs (AMD EPYC, Intel Xeon).", "r²SCAN relaxation of the stack in our DFT code, 10 runs (225 atoms): 307 to 963 s each on 16 vCPUs (AMD EPYC, Intel Xeon)."]}